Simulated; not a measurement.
{"formula": "NaTlCdF6", "space_group": "P4_2nm", "property": "spin–orbit splittings at the band edges", "method": {"name": "r²SCAN with spin–orbit coupling", "program": "dft", "known_error": "In our tests on 11 semiconductors with no atom heavier than tellurium, r²SCAN's split-off energies were typically 5% under the measured ones (in Carrier and Wei, arXiv:cond-mat/0403409), while its gaps are usually too narrow, and its spin splittings have had only one test against measurement (Sakano et al., arXiv:1205.3005)."}, "notes": ["The bands, and so the gap, were made self-consistent with spin–orbit coupling, with no atom moved.", "Coordinates of k are in the reciprocal axes of the conventional cell.", "The remaining notes are on the crystal's structure and ground state.", "The gap of a halide in r²SCAN is typically 25 to 35% too narrow, by our tests."], "values": {"r²SCAN_gap_without_the_coupling_eV": 3.31, "r²SCAN_gap_with_the_coupling_eV": 3.29, "valence_top_at": "near k = (0.25, 0.21, 0)", "conduction_bottom_at": "Γ", "valence_spin_splitting_meV": 6, "conduction_spin_splitting_meV": 0, "conduction_spin_splitting_coefficient_α_eV_Å": "under 0.05"}, "structure": {"cell": {"a": 5.107, "c": 10.48}, "sites": [["Na", "2a", 0, 0, 0], ["Tl", "2a", 0, 0, 0.334], ["Cd", "2a", 0, 0, 0.6666], ["F", "4c", 0.1892, 0.1892, 0.4963], ["F", "4c", 0.1939, 0.1939, 0.1747], ["F", "4c", 0.1997, 0.1997, 0.8298]], "relaxed_in": "r²SCAN", "starting_structure": "a calculated one from the Alexandria database"}, "ground_state": {"method": "r²SCAN", "program": "dft", "energy_above_hull_meV_per_atom": 25, "magnetic_order": "none"}, "notes_on_the_results": {"notes": ["Without the coupling, neither edge is a threefold level that lies clear of the other bands, so no split-off energy is given.", "Spins at the valence edge: the band's two branches lie 5.8 meV apart. The edge is a valley away from the k-points at which time reversal makes them meet, so it has no linear coefficient.", "Spins at the conduction edge: the band's two branches lie within 1 meV of each other. Near Γ they have no splitting that is linear in k, or one with a coefficient under 0.05 eV Å."]}, "run_times": {"this_property": ["r²SCAN+SOC single point with band energies (18 atoms, 75 k-points, with a search for the band edges over many further k-points): 50 s on 16 vCPUs (Intel Xeon)."]}}